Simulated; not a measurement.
{"formula": "Ce5SmN6", "space_group": "C2/m", "property": "electric field gradients and quadrupole couplings", "method": {"name": "r²SCAN", "program": "our DFT code", "known_error": "In our tests on 74 crystals, none a known magnet or with a U, 83 quadrupole couplings lay typically 10% from the measured ones, but small ones can be far off, and in four salts with nearly degenerate d orbitals Fe's Mössbauer splittings were mostly 1.6 to 3 times too large."}, "notes": ["The gradients are for atoms at rest. Vzz is the tensor's principal value of largest size. A coupling is the size of eQVzz/h, for the isotope's tabulated quadrupole moment Q (Stone, IAEA, INDC(NDS)-0833, 2021). A site's number counts its element's sites in the structure's order.", "Spin–orbit coupling is left out, which can move the gradients at and beside Ce. In our tests it moved some heavy elements' by next to nothing, and Bi's in Bi₂Se₃ by over half.", "The gradients are those of the magnetic state, whose order, uneven filling of the orbitals or slight distortion can give a site a gradient or an asymmetry that the structure's symmetry forbids. Where it makes a site's atoms differ, the largest is given. An NQR line leaves out the hyperfine field of that order, which would split it.", "In our tests on five metals of lanthanides with 4f in the core, each relaxed in both codes, our DFT code's and VASP's gradients at atoms other than the lanthanide and Pt differed by up to a quarter, and small ones and their asymmetries by more.", "Any hyperfine field from the 4f moments of Sm is left out.", "The remaining notes are on the crystal's structure and ground state.", "Sm is calculated as trivalent, with its 4f electrons held in the core, so their moment and levels are left out. Its PAW file is pslibrary's, regenerated with an added f projector that was set by agreement with VASP.", "r²SCAN leaves the 4f electron of trivalent Ce at the Fermi level, which can make an insulator a metal. A partly filled 4f shell has several states in r²SCAN, and a calculation can end in one that is up to 0.1 eV per atom above the lowest.", "r²SCAN can give a metal moments that are too large, or that the real one lacks, and can choose the wrong order."], "caution": "The crystal's structure or ground state is in some doubt; see the notes after the results.", "values": {"sites": {"Ce1": {"Vzz_1e21_V_per_m2": null}, "Ce2": {"Vzz_1e21_V_per_m2": null}, "Ce3": {"Vzz_1e21_V_per_m2": null}, "Sm": {"Vzz_1e21_V_per_m2": null}, "N1": {"Vzz_1e21_V_per_m2": 0.37, "asymmetry": 0.17, "Vzz_axis": "along its bonds to Ce and Sm", "isotope": "14N", "quadrupole_coupling_size_MHz": 0.181, "highest_NQR_line_MHz": 0.143}, "N2": {"Vzz_1e21_V_per_m2": 0.36, "asymmetry": 0.09, "Vzz_axis": "along its bonds to Ce and Sm", "isotope": "14N", "quadrupole_coupling_size_MHz": 0.177, "highest_NQR_line_MHz": 0.136}}}, "structure": {"cell": {"a": 6.213, "b": 10.756, "c": 6.212, "beta": 109.48}, "sites": [["Ce", "2a", 0, 0, 0], ["Ce", "4g", 0, 0.3336, 0], ["Ce", "4h", 0, 0.1667, 0.5], ["Sm", "2d", 0, 0.5, 0.5], ["N", "4i", 0.2486, 0, 0.7521], ["N", "8j", 0.2483, 0.1678, 0.2486]], "relaxed_in": "r²SCAN", "starting_structure": "a calculated one from the Alexandria database"}, "ground_state": {"method": "r²SCAN", "program": "our DFT code", "energy_above_hull_meV_per_atom": 1, "magnetic_order_without_the_4f_moments_of_Sm": "ferromagnetic", "kind_of_order_is_decided_in_this_method": false}, "notes_on_the_results": {"notes": ["In 10²¹ V/m², Vzz comes out as +0.89 (asymmetry 0.11) at Ce1, +0.59 (asymmetry 0.34) at Ce2 and −0.45 (asymmetry 0.32) at Ce3. That isn't given as a value, since the f shell may be partly filled, and this calculation can't be relied on for which of its orbitals are filled.", "In 10²¹ V/m², Vzz comes out as +0.2 (asymmetry 0.03) at Sm. That isn't given as a value, since the 4f electrons are frozen as a round shell, which leaves out their own gradient.", "By Löwdin's projections, N1's p orbital along the axis of Vzz holds 1.37 electrons, and the two across it 1.37 each on average; N2's p orbital along the axis of Vzz holds 1.37 electrons, and the two across it 1.37 each on average. These counts move charge from anions to cations, so they compare only between sites with like neighbours, and to about 0.03 electron. In our tests an imbalance of under 0.2 electron followed the gradient poorly.", "The remaining notes are on the crystal's structure and ground state.", "The magnetic order is undecided, since the lowest states are too close to rank with confidence."]}, "run_times": {"this_property": ["Our DFT code, r²SCAN single point with electric field gradients, 2 runs (12 atoms, spin-polarised): 1.7 min (8×8×8 k-mesh) and 2.7 min (10×10×10 k-mesh) on 16 vCPUs (Intel Xeon).", "Our DFT code, r²SCAN single point (12 atoms, 8×8×8 k-mesh, spin-polarised): 1.7 min on 16 vCPUs (Intel Xeon).", "Together these used 98 vCPU-minutes."]}}